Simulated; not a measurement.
{"formula": "BaLa2ZnS5", "space_group": "I4/mcm", "property": "point defect", "of": {"defect": "Li on Zn's site"}, "method": {"name": "r²SCAN supercell at one k-point, searched from several starting structures in PBEsol, corrected for its size, and set against HSE06's band edges", "program": "VASP 6.6.1, with our DFT code for the band edges and the permittivity, and pydefect 0.10.1 for the correction", "known_error": "Twenty-four acceptors' levels were 0.26 eV from measured ones on average, and mostly too deep, and localised holes were up to 0.8 eV too deep; formation energies were 0.5 eV off for Schottky and Frenkel pairs, nearly all in halides, and a like calculation of neutral oxygen vacancies was 0.8 eV off."}, "notes": ["Charges from +1 to −1 were calculated, in a supercell of 72 atoms whose images lie 11.3 Å apart. There, at one mean-value k-point, away from Γ, VASP relaxed nine defect structures with PBEsol, and then, with r²SCAN, the best at each charge that the defect held. A relaxation stops, often at its first step in the second functional, once it is predicted to gain under 4 meV more in the first or 8 meV in the second, and that gain is counted. One that runs out of steps may have up to 50 meV left. The size correction (after Kumagai and Oba) uses a static permittivity of 20 to 22 by axis.", "The remaining notes are on the crystal's structure and ground state.", "The gap in r²SCAN is typically 20 to 30% too narrow, by our tests."], "caution": "Some of these results are doubtful; see the notes after them.", "structure": {"cell": {"a": 8.009, "c": 13.671}, "sites": [["Ba", "4a", 0, 0, 0.25], ["La", "8h", 0.1632, 0.6632, 0], ["Zn", "4b", 0, 0.5, 0.25], ["S", "4c", 0, 0, 0], ["S", "16l", 0.1495, 0.6495, 0.3633]], "relaxed_in": "r²SCAN", "starting_structure": "a measured one from the Crystallography Open Database"}, "values": {"host_band_gap_eV": 2.33, "stable_charges": [1, 0, -1], "transition_levels": [{"charges": "+1/0", "above_valence_band_eV": 0.2, "below_conduction_band_eV": 2.13}, {"charges": "0/-1", "above_valence_band_eV": 0.2, "below_conduction_band_eV": 2.13, "kind": "hole localised at the defect"}], "formation_energy_with_fermi_level_at_valence_band_top_eV": {"+1": 0.69, "0": 0.89, "-1": 1.09}, "formation_energy_with_fermi_level_in_mid_gap_eV": -0.07, "growth_for_these_energies": {"favours_the_defect": "most", "chemical_potentials_from_elements_at_0_K_eV": {"Li": -2.34, "Zn": -1.84}, "in_equilibrium_with": ["solid LaS₂ from the Materials Project", "solid LiBaLaS₃ (structure by analogy)"]}, "unpaired_electrons": {"+1": 0, "0": 1, "-1": 0}, "capture_of_a_carrier": {"charge_before": 0, "captures": "electron", "zero_phonon_line_eV": 2.13, "relaxation_energy_eV": 0.63, "mean_phonon_energy_meV": 24, "huang_rhys_factor": 26.4, "classical_barrier_to_nonradiative_capture_eV": 0.88, "emission_peak_if_radiative_eV": 1.5, "emission_width_at_300_K_eV": 0.44}}, "ground_state": {"method": "r²SCAN", "program": "our DFT code", "energy_above_hull_meV_per_atom": 0, "magnetic_order": "none"}, "notes_on_the_results": {"notes": ["Aligned by the mean electrostatic potential, HSE06's valence-band top lies 0.36 eV below r²SCAN's, and its conduction-band bottom 0.13 eV above r²SCAN's, whose gap is 1.84 eV with the supercell's settings. Unless it is said below, a deep level stays put while those edges move, so its depth changes by that edge's shift.", "At the level (0/−1) the hole is localised on a pair of S that were 3.56 Å apart. Its energy is taken from the orbital that it empties, in the distorted cell with that orbital filled, since r²SCAN would spread it out, and moves with the valence-band top from r²SCAN to HSE06.", "At a charge of −1, it has 4 S at 2.34 Å, where Zn had 4 S at 2.29 Å. At a charge of +1, it has 4 S at 2.17 to 2.28 Å, where Zn had 4 S at 2.29 Å, and lies 0.4 Å off the site, and two S have formed a bond of 2.12 Å. At a charge of 0 the defect has the localised hole. It is shared by two S, which close from 3.56 to 3.19 Å and hold 44% and 24% of its orbital.", "At a charge of 0 the defect can capture an electron from the conduction-band bottom, which frees 2.13 eV. The atoms then move, by 3.9 amu^½ Å in mass-weighted distance, and give 0.63 eV to phonons, so the emission peaks at 1.50 eV. Of that relaxation, 0.16 eV is the correction for the cell's size, mostly for the ions' polarisation beyond it. The motion and its forces are only those within the cell. By the forces that set off that motion, the phonons' mean energy is 24 meV, and so the Huang–Rhys factor is 26. That makes the band 0.29 eV wide at half its height in the cold, and 0.44 eV at 300 K. The two states' parabolas cross 0.88 eV up, which is the classical barrier to capture without light. Any error in HSE06's gap passes into these energies. Stiff modes rule the phonons' mean energy, so the Huang–Rhys factor is a lower bound. In our tests in GaN, this method's emission peaks were 0.15 to 0.9 eV too low.", "Much of the conduction-band bottom lies on La, whose 4f levels r²SCAN misplaces, so the defect's levels are less sure than usual.", "With the Fermi level less than 1.24 eV below the conduction-band bottom its energy is below zero, so it would form until it had pushed the Fermi level back.", "The charge 0 is stable by only 0.01 eV, which is within this method's error, so it may not be stable at all. This Li has no valence electron left to give once the defect's charge is −1, so at +1 the further holes are on the host's atoms. Only the nearest neighbours are listed, so longer bonds may be left out."]}, "run_times": {"this_property": ["Our DFT code, r²SCAN single point (18 atoms, 3×3×3 k-mesh): 11 s on 4 vCPUs (AMD EPYC).", "Our DFT code, HSE06 single point with band energies (18 atoms, 3×3×3 k-mesh, bands at 1 k-point): 1.8 min on 16 vCPUs (AMD EPYC).", "Our DFT code, r²SCAN single point with band energies (18 atoms, 75 k-points, bands at 4 k-points): 19 s on 4 vCPUs (AMD EPYC).", "Our DFT code, r²SCAN DFPT Γ-point phonons, permittivity and Born charges with their ground state (18 atoms, 32 k-points, further k-points of its own for the field's response): 43 s on 16 vCPUs (AMD EPYC).", "pydefect, finite-size charge corrections, 14 runs: 2 to 5 s each on 4 vCPUs (AMD EPYC), summing to 48 s.", "Its runs, timed or not, include those on the perfect crystal, and any on an element, but not those behind its hull of competing phases."]}}